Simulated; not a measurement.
{"formula": "LiAc2SbO6", "space_group": "C2/m", "property": "Bader charges", "method": {"name": "r²SCAN, with Bader's analysis of the density", "program": "our DFT code", "known_error": "In our tests on over 100 crystals, our DFT code's and VASP's mean charges of an element differed by 0.01 e in the median, and by about 0.3 e at most, in perchlorates, where our DFT code's match a calculation with all the electrons."}, "notes": ["A Bader charge is not an oxidation state: in a salt it's usually smaller, and in an alloy it also counts how the atoms share the space.", "Our own script averages the atoms' charges, and gives any maximum of the density on a bond between two like atoms of a non-metal or metalloid to those atoms.", "The values leave out spin–orbit coupling.", "The remaining notes are on the crystal's structure and ground state.", "The gap in r²SCAN is typically 20 to 30% too narrow, by our tests."], "values": {"mean_charges_e": {"Li": 0.91, "Ac": 2.29, "Sb": 2.99, "O": -1.41}, "mean_basin_volumes_Å3": {"Li": 3.0, "Ac": 20.6, "Sb": 8.5, "O": 13.3}}, "structure": {"cell": {"a": 9.915, "b": 5.685, "c": 5.768, "beta": 125.45}, "sites": [["Li", "2a", 0, 0, 0], ["Ac", "4i", 0.2505, 0, 0.7455], ["Sb", "2d", 0, 0.5, 0.5], ["O", "4i", 0.2597, 0, 0.1909], ["O", "8j", 0.0373, 0.256, 0.2975]], "relaxed_in": "r²SCAN", "starting_structure": "a calculated one from the Alexandria database"}, "ground_state": {"method": "r²SCAN", "program": "our DFT code", "energy_above_hull_meV_per_atom": 0, "magnetic_order": "none"}, "run_times": {"this_property": ["Our DFT code, r²SCAN single point with Bader charges (10 atoms, 300 k-points): 32 s on 4 vCPUs (Intel Xeon)."]}}